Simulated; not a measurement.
{"formula": "ZrTi2Ni2", "space_group": "P4/mbm", "property": "orbital make-up of the electronic states", "method": {"name": "r²SCAN, with Löwdin's projections of the states", "program": "our DFT code", "known_error": "In our tests on 61 crystals, our DFT code and VASP agreed within 0.05 eV on a centre and 1 point on a share nine times in ten, but another choice of orbitals often changes a share by 10 to 60% of itself, and typically moves a centre by 0.1 eV, or by 0.3 for an early metal's d and 0.7 for a metal's p."}, "notes": ["Our DFT code projects the states on free atoms' orbitals, made orthogonal by Löwdin's method, and our own script averages over energy, so counts and shares are approximate.", "A shell's centre is the mean energy of the middle 80% of its filled states, over all its element's atoms, and its marks are the means around their 10% and 90% points. Its count includes its share of the bonds, so a formally empty shell has one too.", "Energies are from the Fermi level, and states are counted down to −12 eV, or −17 for Zr 4d and Ti 3d. A shell may have gaps between its marks, so its centre is a mean and needn't be a level. Weight in a distant band can pull a mark far out, and the centre too.", "Densities of states are of both spins, and are converged to about 5%, except beside narrow peaks and in dips. Those at the Fermi level are averaged over about 0.1 eV, so beside a steep edge they take in its tail.", "The rest of the states lies in shells that aren't named, such as most elements' outer s, or in no orbital, as between the atoms. Most metals' empty p shells aren't projected on, so their neighbours' counts and shares take in part of that weight."], "structure": {"cell": {"a": 7.139, "c": 3.008}, "sites": [["Zr", "2a", 0, 0, 0], ["Ti", "4h", 0.1617, 0.6617, 0.5], ["Ni", "4g", 0.3744, 0.8744, 0]], "relaxed_in": "r²SCAN", "starting_structure": "a calculated one from the Alexandria database"}, "values": {"filled_shells": {"Zr 4d": {"electrons_per_atom": 3.3, "centre_eV": -1.72, "lower_mark_eV": -3.7, "upper_mark_eV": -0.2}, "Ti 3d": {"electrons_per_atom": 2.9, "centre_eV": -1.82, "lower_mark_eV": -3.7, "upper_mark_eV": -0.3}, "Ni 3d": {"electrons_per_atom": 8.8, "centre_eV": -2.41, "lower_mark_eV": -3.4, "upper_mark_eV": -1.3}}, "states_at_the_fermi_level_per_eV_per_atom": 0.91, "mean_states_per_eV_per_atom_in_ranges_from_the_fermi_level": {"−1.5 to 0 eV": 1.0, "−0.3 to 0 eV": 1.11, "0 to 0.3 eV": 0.72, "0 to 1.5 eV": 1.24}, "shares_at_the_fermi_level_percent": {"Ti 3d": 43, "Zr 4d": 20, "Ni 3d": 17, "the rest": 19}, "states_at_the_fermi_level_per_eV_per_atom_of_its_element": {"Zr 4d": 0.92, "Ti 3d": 0.99, "Ni 3d": 0.39}}, "ground_state": {"method": "r²SCAN", "program": "our DFT code", "energy_above_hull_meV_per_atom": 90, "magnetic_order": "none"}, "notes_on_the_results": {"notes": ["Within 1.5 eV of the Fermi level the density of states, per eV and atom and averaged over about 0.1 eV, is highest (1.61) at +0.80 eV. It stays above half of that from +0.28 to +1.43 eV. Within 1.5 eV of the Fermi level it is lowest (0.65) at the upper end of that range."]}, "run_times": {"this_property": ["Our DFT code, r²SCAN single point with density of states (10 atoms, 300 k-points, 1,782-point k-mesh for the density of states): 15 s on 16 vCPUs (Intel Xeon)."]}}